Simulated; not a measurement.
{"formula": "C18H16FNO2S2", "space_group": "P-1", "property": "Bader charges", "method": {"name": "r²SCAN+rVV10, with Bader's analysis of the density", "program": "our DFT code", "known_error": "In our tests on over 100 crystals, our DFT code's and VASP's mean charges of an element differed by 0.01 e in the median, and by about 0.3 e at most, in perchlorates, where our DFT code's match a calculation with all the electrons."}, "notes": ["Sites are numbered by element in the order of the structure's list, and are given only where an element's atoms differ by 0.05 e or more.", "A Bader charge is not an oxidation state: in a salt it's usually smaller, and in an alloy it also counts how the atoms share the space.", "Our own script averages the atoms' charges, and gives any maximum of the density on a bond between two like atoms of a non-metal or metalloid to those atoms.", "The remaining notes are on the crystal's structure and ground state.", "In a crystal of molecules, the gap in r²SCAN+rVV10 was typically 35 to 45% narrower than by G₀W₀ in our tests."], "structure": {"cell": {"a": 7.928, "b": 10.302, "c": 11.164, "alpha": 110.41, "beta": 103.88, "gamma": 101.14}, "sites": [["C", "2i", 0.0175, 0.3197, 0.083], ["C", "2i", 0.0402, 0.0325, 0.7503], ["C", "2i", 0.064, 0.6758, 0.0411], ["C", "2i", 0.0913, 0.7594, 0.8684], ["C", "2i", 0.1588, 0.0499, 0.3142], ["C", "2i", 0.2119, 0.3934, 0.1575], ["C", "2i", 0.2302, 0.5022, 0.4073], ["C", "2i", 0.2484, 0.7435, 0.1123], ["C", "2i", 0.256, 0.1061, 0.2451], ["C", "2i", 0.2517, 0.0719, 0.4464], ["C", "2i", 0.2607, 0.4655, 0.766], ["C", "2i", 0.2761, 0.8292, 0.9394], ["C", "2i", 0.3063, 0.4686, 0.2947], ["C", "2i", 0.3511, 0.819, 0.0599], ["C", "2i", 0.4399, 0.1846, 0.3064], ["C", "2i", 0.4352, 0.1486, 0.5085], ["C", "2i", 0.4547, 0.5101, 0.7757], ["C", "2i", 0.4714, 0.7941, 0.5616], ["H", "2i", 0.0166, 0.3822, 0.9171], ["H", "2i", 0.0319, 0.7686, 0.775], ["H", "2i", 0.0678, 0.1326, 0.7351], ["H", "2i", 0.0877, 0.0605, 0.8589], ["H", "2i", 0.1208, 0.9678, 0.7044], ["H", "2i", 0.0856, 0.4453, 0.3769], ["H", "2i", 0.187, 0.0871, 0.1412], ["H", "2i", 0.1794, 0.4961, 0.6926], ["H", "2i", 0.1793, 0.0254, 0.5001], ["H", "2i", 0.2087, 0.3475, 0.7289], ["H", "2i", 0.2416, 0.5162, 0.8631], ["H", "2i", 0.3067, 0.4801, 0.4899], ["H", "2i", 0.3084, 0.7388, 0.2078], ["H", "2i", 0.3588, 0.8922, 0.9025], ["H", "2i", 0.5145, 0.2283, 0.2524], ["H", "2i", 0.4937, 0.8378, 0.3903], ["O", "2i", 0.1556, 0.7037, 0.586], ["O", "2i", 0.162, 0.7298, 0.3727], ["N", "2i", 0.4914, 0.5207, 0.3295], ["S", "2i", 0.2391, 0.6909, 0.4818], ["S", "2i", 0.368, 0.3903, 0.0722], ["F", "2i", 0.4699, 0.1121, 0.869]], "relaxed_in": "r²SCAN+rVV10", "starting_structure": "a measured one from the Crystallography Open Database"}, "values": {"mean_charges_e": {"C": 0.05, "H": 0.07, "O": -1.38, "N": -1.28, "S": 1.41, "F": -0.7}, "charges_of_unlike_sites_e": {"C1": 0.01, "C2": -0.02, "C3": -0.03, "C4": -0.02, "C5": 0.0, "C6": -0.21, "C7": -0.16, "C8": 0.01, "C9": -0.02, "C10": -0.01, "C11": 0.01, "C12": 0.0, "C13": 0.51, "C14": 0.46, "C15": -0.01, "C16": 0.0, "C17": 0.49, "C18": -0.21, "H1": 0.07, "H2": 0.09, "H3": 0.04, "H4": 0.02, "H5": 0.05, "H6": 0.11, "H7": 0.05, "H8": 0.06, "H9": 0.06, "H10": 0.06, "H11": 0.04, "H12": 0.15, "H13": 0.1, "H14": 0.09, "H15": 0.08, "H16": 0.07, "S1": 2.6, "S2": 0.22}, "mean_basin_volumes_Å3": {"C": 10.2, "H": 6.4, "O": 18.5, "N": 14.8, "S": 16.4, "F": 16.4}}, "ground_state": {"method": "r²SCAN+rVV10", "program": "our DFT code", "energy_above_hull_meV_per_atom": 216, "magnetic_order": "none"}, "notes_on_the_results": {"notes": ["The basins leave out 2% of the cell, where the density is under 0.001 electrons per bohr³.", "The remaining notes are on the crystal's structure and ground state.", "Its volume ends 8% smaller than in the measured structure from which it began. The calculation leaves out thermal and zero-point expansion."]}, "run_times": {"this_property": ["Our DFT code, r²SCAN+rVV10 single point with Bader charges (80 atoms, 60 k-points): 80 s on 16 vCPUs (Intel Xeon)."]}}